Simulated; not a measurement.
{"formula": "ScAgAu3", "space_group": "I4/m", "property": "random alloy", "of": {"alloy": "Sc(Ag1-xAux)4", "x": 0.75}, "method": {"name": "r²SCAN on a special quasirandom cell of 60 atoms, at 0 K and without the entropy of mixing", "program": "The DFT code, and icet 4.0 for the arrangement", "known_error": "We have no test on such alloys, and in our tests on eight alloys of two metals, the mixing energy missed the measured or fitted one by 17 meV per atom on average, and by 48 in Cu–Au."}, "notes": ["Neither end member was found to have moments, and the cell was calculated without spin.", "The distances are means over each shared site's 12 nearest atoms.", "The formation energy is relative to hcp Sc (ferromagnetic in r²SCAN, unlike the real metal; the moments lower that metal by about 40 meV per Sc atom), fcc Au and fcc Ag."], "values": {"mixing_energy_meV_per_atom": -33.5, "interaction_parameter_eV_per_shared_site": -0.223, "formation_energy_eV_per_atom": -0.517, "density_g_per_cm3": 13.94, "volume_Å3_per_atom": 17.72, "volume_above_vegards_law_percent": 0.0, "mean_nearest_neighbour_distances_Å": {"Sc–Ag": 2.97, "Sc–Au": 2.91, "Ag–Ag": 2.91, "Ag–Au": 2.91, "Au–Au": 2.95}}, "structure": {"cell": {"a": 6.607, "c": 4.059}, "sites": [["Sc", "2a", 0, 0, 0], [{"Ag": 0.25, "Au": 0.75}, "8h", 0.2023, 0.3985, 0]], "relaxed_in": "r²SCAN", "starting_structure": "one between the relaxed ScAg4 and ScAu4, both begun in the structure of ScAg4, which is a measured one from the Crystallography Open Database"}, "ground_state": {"method": "r²SCAN", "program": "dft", "energy_above_hull_meV_per_atom": 42}, "notes_on_the_results": {"notes": ["Among measured and predicted phases the hull is of ScAu2 (I4/mmm), ScAu4 (I4/m) and Ag3Au (Pm-3m), and lies 76 meV per atom below the end members in this structure, from which the mixing energy is taken.", "The mixing energy takes the end members on the cell's own k-points, and would be −33.2 meV per atom with them on their usual meshes. In our tests on small cells of metals, the k-points left errors of up to 4 meV per atom in the mixing energy.", "The structure is the supercell's average, in ScAg4's symmetry, and the atoms lie up to 0.10 Å from its sites. A learned potential took the relaxation's first steps, and DFT finished it."]}, "run_times": {"this_property": ["r²SCAN single point, 7 runs: from 7 s (5 atoms, 96 k-points, spin-polarised) to 16 s (10 atoms, 180 k-points, spin-polarised, light settings) on 4 vCPUs (AMD EPYC), summing to 67 s.", "r²SCAN single point, 2 runs (10 atoms, 180 k-points, spin-polarised, light settings): 9 to 10 s each on 16 vCPUs (AMD EPYC).", "r²SCAN relaxation (5 atoms, 384 k-points, 7 steps): 16 s on 4 vCPUs (AMD EPYC).", "r²SCAN single point with band energies (5 atoms, 500 k-points, bands at 366 k-points): 22 s on 4 vCPUs (AMD EPYC).", "The learned potential PET-MAD, first guess at the structure, which DFT may not use (5 atoms): 7 s on 4 vCPUs (AMD EPYC).", "r²SCAN single point, 6 runs (5 atoms): from 3 s (360 k-points, light settings) to 7 s (1,215 k-points) on 4 vCPUs (AMD EPYC), summing to 30 s.", "r²SCAN single point, 3 runs: from 23 s (5 atoms, 1,152 k-points) to 3.5 min (60 atoms, 96 k-points) on 16 vCPUs (Intel Xeon), summing to 4.3 min.", "r²SCAN relaxation, 2 runs (5 atoms, 5 steps): 5 s (180 k-points) and 7 s (384 k-points) on 4 vCPUs (AMD EPYC).", "r²SCAN relaxation (60 atoms, 48 k-points, 4 steps): 5.3 min on 16 vCPUs (Intel Xeon).", "r²SCAN single point with band energies (5 atoms, 500 k-points, bands at 366 k-points): 9 s on 4 vCPUs (AMD EPYC).", "The learned potential PET-MAD, relaxations of the shaken end members, with the choice of their supercell (60 atoms): 25 s on 4 vCPUs (AMD EPYC).", "icet and the learned potential PET-MAD, search for a special quasirandom structure, and its relaxation to start DFT from (60 atoms): 35 s on 4 vCPUs (AMD EPYC).", "Together these used 2.9 vCPU-hours.", "Its runs, timed or not, include those on its pure end members."]}}